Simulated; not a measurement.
{"formula": "KYCuS3", "space_group": "P2_1/m", "property": "electric field gradients and quadrupole couplings", "method": {"name": "r²SCAN+rVV10", "program": "dft", "known_error": "In our tests on 74 crystals, 83 quadrupole couplings of various elements lay typically 10% from the measured ones, and within 25% four times in five, though small ones can be far off."}, "notes": ["The gradients are for atoms at rest. Vzz is the tensor's principal value of largest size. A coupling is the size of eQVzz/h, for the isotope's tabulated quadrupole moment Q (Stone, IAEA, INDC(NDS)-0833, 2021). A site's number counts its element's sites in the structure's order."], "caution": "Some of these results are doubtful; see the notes after them.", "structure": {"cell": {"a": 8.561, "b": 3.923, "c": 9.039, "beta": 105.5}, "sites": [["K", "2e", 0.1979, 0.25, 0.2364], ["Y", "2e", 0.6711, 0.25, 0.1426], ["Cu", "2e", 0.0824, 0.25, 0.6048], ["S", "2e", 0.1103, 0.25, 0.8621], ["S", "2e", 0.5413, 0.25, 0.8345], ["S", "2e", 0.8164, 0.25, 0.4635]], "relaxed_in": "r²SCAN+rVV10", "starting_structure": "a calculated one from the Alexandria database"}, "values": {"sites": {"K": {"Vzz_1e21_V_per_m2": -1.01, "asymmetry": 0.5, "isotope": "39K", "quadrupole_coupling_size_MHz": 1.47, "highest_NQR_line_MHz": 0.766}, "Y": {"Vzz_1e21_V_per_m2": 3.97, "asymmetry": 0.25}, "Cu": {"Vzz_1e21_V_per_m2": -5.57, "asymmetry": 0.05, "Vzz_axis": "along c (towards a neighbouring S)", "isotope": "63Cu", "quadrupole_coupling_size_MHz": 29.6, "highest_NQR_line_MHz": 14.8}, "S1": {"Vzz_1e21_V_per_m2": 6.75, "asymmetry": 0.03, "isotope": "33S", "quadrupole_coupling_size_MHz": 11.3, "highest_NQR_line_MHz": 5.66}, "S2": {"Vzz_1e21_V_per_m2": 1.18, "asymmetry": 0.03, "isotope": "33S", "quadrupole_coupling_size_MHz": 1.98, "highest_NQR_line_MHz": 0.993}, "S3": {"Vzz_1e21_V_per_m2": -7.09, "asymmetry": 0.11, "isotope": "33S", "quadrupole_coupling_size_MHz": 11.9, "highest_NQR_line_MHz": 5.96}}}, "ground_state": {"method": "r²SCAN+rVV10", "program": "dft", "energy_above_hull_meV_per_atom": 89, "magnetic_order": "none"}, "notes_on_the_results": {"notes": ["By Löwdin's projections, Cu's d orbitals hold 9.60 electrons, and dxy + dx²−y² − (dxz + dyz)/2 − dz² is −0.08, with z along the axis of Vzz. These counts move charge from anions to cations, so they compare only between sites with like neighbours, and to about 0.03 electron. A positive imbalance makes Vzz more positive, but uneven p orbitals, which aren't counted, often outweigh it.", "At K, Y, S1, S2 and S3, a coarser mesh of k-points may change the gradient by up to a quarter, or by 0.04 × 10²¹ V/m² where it is small."]}, "run_times": {"this_property": ["r²SCAN+rVV10 single point with electric field gradients, 2 runs (12 atoms): 16 s (648 k-points) and 53 s (330 k-points) on 16 vCPUs.", "r²SCAN+rVV10 single point (12 atoms, 330 k-points): 22 s on 16 vCPUs (Intel Xeon).", "Together these used 24 vCPU-minutes."]}}